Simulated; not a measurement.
{"material": "rutile TiO₂ with 1 Lu for Ti and 1 F for O in 8 formula units, in the lowest arrangement found, stress-free", "wanted": "its energy against competing phases", "series": ["rutile TiO₂ with 1 M for Ti and 1 F for O in 8 formula units, in the lowest arrangement found, stress-free: M changes", "rutile TiO₂ with 1 Lu for Ti in 8 formula units, made neutral, in the lowest arrangement found, stress-free: what makes it neutral changes", "rutile TiO₂ with n times 1 Lu for Ti and 1 F for O, in the lowest arrangement found, stress-free: the share changes"], "method": "Plane-wave PAW DFT in VASP 6.6.1 (a patched build, r10), at 0 K and without spin, in a neutral periodic cell, Ti₇LuO₁₅F. It has a cutoff of 600 eV, mostly the GW potentials, a correction for Pulay stress, and 16 k-points, moved a quarter of a step off Γ. The 4f shell of Lu is held in the core. The learned potential PET-MAD relaxed all 5 distinct arrangements of the added and missing atoms. It then searched for distortions from 184 shaken starts, and PBEsol relaxed its lowest 5 minima and went on from the lowest. The arrangements had two searches, of which the second and longer favoured symmetric ones, and replaced the first only if PBEsol put it 3 meV per formula unit lower. Each functional relaxed the atoms and the lattice itself, and went on downhill wherever a vibration at Γ was unstable, alone or with a strain, whose stiffness was taken from the learned potential. So only distortions with this cell's period were tried. Each other phase has its own search and relaxations, in a cell and on a k-mesh of its own. The α-PbO₂-type cell had no test of its vibrations in DFT. HSE06's energies are for the r²SCAN+rVV10 structures, as PBEsol's on a fine k-mesh plus the hybrid's change from it on a coarse one.", "definitions": "A formula unit is that of the undoped host, TiO₂, with its share of any added or missing atoms. Energies have no zero-point or thermal part, and no surfaces. A cell's framework is the bonds of the cations on Ti's sites, up to 1.3 times each one's mean length. The cell counts as its phase while it keeps most of the ideal framework's bonds, gains few others, and keeps roughly its shape, so it may be tilted, distorted, or rebuilt around a dopant. Coordinations are Hoppe's effective ones.", "known_errors": ["Against measurements, where the first method is judged by marks that were set beforehand.", "The enthalpy from undoped rutile to anatase, brookite and α-PbO₂-type TiO₂, in r²SCAN+rVV10, PBEsol, the LDA and HSE06: 3 changes are off by 169%, 287%, 240% and 305% of their mean size (mark 50%); the sign is right in 0, 0, 0 and 0 of 3 (mark 100%). That misses.", "Every method here puts undoped anatase, brookite and α-PbO₂-type TiO₂ below rutile, though all three are measured to lie above it.", "In four cases, finer k-meshes moved these energies by up to 1.5 meV per formula unit (6% of that difference), and HSE06's by up to 4 meV (1% of that one).", "A doped cell is one arrangement, and not an average over them. So the arrangement, and the cell's shape, can decide the sign of a change, and of a trend with the share.", "The learned potential slightly favours polar forms. Of the first 135 cells that were searched again from another seed, two ended lower, by 1 and 4 meV per formula unit. "], "the anatase phase's energy over the rutile one's, in meV per formula unit": {"r²SCAN+rVV10": -3.2, "PBEsol": -60.3, "LDA": -30.6, "HSE06": -96.8, "methods_agree_on_the_sign": "yes"}, "the α-PbO₂-type phase's energy over the rutile one's, in meV per formula unit": {"r²SCAN+rVV10": -32.5, "PBEsol": -22.5, "LDA": -34.8, "HSE06": -8.4, "methods_agree_on_the_sign": "yes"}, "changes": {"from": "rutile TiO₂, stress-free", "the anatase phase's energy over the rutile one's, in meV per formula unit": {"r²SCAN+rVV10": 1.1, "PBEsol": 2.5, "LDA": 4.0, "HSE06": -5.5, "methods_agree_on_the_sign": "no"}, "the α-PbO₂-type phase's energy over the rutile one's, in meV per formula unit": {"r²SCAN+rVV10": -5.9, "PBEsol": -0.1, "LDA": -6.3, "HSE06": -2.2, "methods_agree_on_the_sign": "too close to tell"}}, "each_phase_in_r²SCAN+rVV10": {"rutile": {"space_group": "Imm2", "a_b_c_A": [4.636, 4.636, 3.017], "volume_per_formula_unit_A3": 32.41, "mean_bond_A_and_coordination": {"Lu": [2.135, 6.0], "Ti": [1.945, 5.6]}, "framework's_bonds": {"ideal": 48, "lost": 0, "new": 0}, "largest_shift_from_an_ideal_site_A": 0.2, "HSE06_gap_eV": 3.69}, "anatase": {"space_group": "Cmm2", "a_b_c_A": [3.778, 3.821, 9.889], "volume_per_formula_unit_A3": 35.69, "mean_bond_A_and_coordination": {"Ti": [1.937, 5.8], "Lu": [2.161, 5.8]}, "framework's_bonds": {"ideal": 48, "lost": 1, "new": 0}, "largest_shift_from_an_ideal_site_A": 0.56, "HSE06_gap_eV": 3.68}, "α-PbO₂-type": {"space_group": "P1", "a_b_c_A": [4.616, 5.531, 4.951], "volume_per_formula_unit_A3": 31.59, "mean_bond_A_and_coordination": {"Ti": [1.935, 5.4], "Lu": [2.138, 5.9]}, "framework's_bonds": {"ideal": 48, "lost": 0, "new": 0}, "largest_shift_from_an_ideal_site_A": 0.27, "HSE06_gap_eV": 4.35}}, "run_times": ["a search with the learned potential PET-MAD, 3 runs (24 atoms): 114 to 177 s each on 16 vCPUs (AMD EPYC).", "a search with the learned potential PET-MAD, 3 runs (24 atoms): 138 to 153 s each on 32 vCPUs (AMD EPYC, Intel Xeon).", "PBEsol relaxation in VASP, 15 runs (24 atoms): 69 to 870 s each on 16 vCPUs (AMD EPYC, Intel Xeon).", "PBEsol forces on displaced atoms in VASP, 6 runs (24 atoms): 973 to 1,540 s each on 16 vCPUs (AMD EPYC, Intel Xeon).", "r²SCAN+rVV10 relaxation in VASP, 4 runs (24 atoms): 408 to 1,333 s each on 16 vCPUs (AMD EPYC, Intel Xeon).", "PBEsol permittivity and Born charges by perturbation theory in VASP, 3 runs (24 atoms): 638 to 1,647 s each on 16 vCPUs (AMD EPYC).", "r²SCAN+rVV10 forces on displaced atoms in VASP, 8 runs (24 atoms): 712 to 1,324 s each on 16 vCPUs (AMD EPYC, Intel Xeon).", "r²SCAN+rVV10 relaxation under constant forces in VASP, 3 runs (24 atoms): 763 to 1,950 s each on 16 vCPUs (AMD EPYC, Intel Xeon).", "r²SCAN+rVV10 levels on a fine mesh in VASP (24 atoms): 762 s on 16 vCPUs (AMD EPYC).", "PBEsol relaxation under constant forces in VASP, 2 runs (24 atoms): 454 to 459 s each on 16 vCPUs (AMD EPYC).", "PBEsol levels on a fine mesh in VASP, 4 runs (24 atoms): 184 to 436 s each on 16 vCPUs (AMD EPYC, Intel Xeon).", "LDA relaxation in VASP, 3 runs (24 atoms): 77 to 398 s each on 16 vCPUs (AMD EPYC, Intel Xeon).", "LDA forces on displaced atoms in VASP, 6 runs (24 atoms): 100 to 1,098 s each on 16 vCPUs (AMD EPYC, Intel Xeon).", "LDA permittivity and Born charges by perturbation theory in VASP (24 atoms): 1,165 s on 16 vCPUs (AMD EPYC).", "LDA relaxation under constant forces in VASP, 2 runs (24 atoms): 224 to 347 s each on 16 vCPUs (AMD EPYC).", "LDA levels on a fine mesh in VASP (24 atoms): 316 s on 16 vCPUs (Intel Xeon).", "HSE06 single point in VASP, 3 runs (24 atoms): 558 to 802 s each on 32 vCPUs (AMD EPYC).", "dielectric-dependent hybrid single point in VASP (24 atoms): 436 s on 32 vCPUs (AMD EPYC)."]}